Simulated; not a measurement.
{"formula": "SrLa2O4", "space_group": "Pnma", "property": "orbital make-up of the electronic states", "method": {"name": "r²SCAN, with Löwdin's projections of the states", "program": "our DFT code", "known_error": "In our tests on 61 crystals, our DFT code and VASP agreed within 0.05 eV on a centre and 1 point on a share nine times in ten, but another choice of orbitals often changes a share by 10 to 60% of itself, and typically moves a centre by 0.1 eV, or by 0.3 for an early metal's d and 0.7 for a metal's p."}, "notes": ["Our DFT code projects the states on free atoms' orbitals, made orthogonal by Löwdin's method, and our own script averages over energy, so counts and shares are approximate.", "A shell's centre is the mean energy of the middle 80% of its filled states, over all its element's atoms, and its marks are the means around their 10% and 90% points. Its count includes its share of the bonds, so a formally empty shell has one too.", "What a shell has below the lowest energy that is counted, as in the 2s bands of N, O and F, is left out, so its count can be short.", "Energies are from the valence-band top, and states are counted down to −12 eV. A shell may have gaps between its marks, so its centre is a mean and needn't be a level. Weight in a distant band can pull a mark far out, and the centre too.", "The shares of the highest filled and the lowest empty state are means over any states that are degenerate with them. Those within 0.3 eV can differ, since a flatter band nearby can outweigh that state.", "The rest of the states lies in shells that aren't named, such as most elements' outer s, or in no orbital, as between the atoms. Most metals' empty p shells aren't projected on, so their neighbours' counts and shares take in part of that weight.", "The empty d shell of Sr is projected on for the shares, and not for the counts.", "The d shells of Sr and La are wide enough to take in part of the neighbours' states, so their weight in the filled states can be too high.", "The f shell of La is empty in the free atom, so its count is mixed in from other states, and its weight in the filled states depends much on the projection.", "r²SCAN puts the empty f levels of La too low, so their share of the lowest empty states can be too high.", "The remaining notes are on the crystal's structure and ground state.", "The gap in r²SCAN is typically 20 to 30% too narrow, by our tests."], "caution": "The crystal's structure or ground state is in some doubt; see the notes after the results.", "structure": {"cell": {"a": 10.286, "b": 3.671, "c": 12.36}, "sites": [["Sr", "4c", 0.2572, 0.25, 0.1451], ["La", "4c", 0.063, 0.25, 0.8801], ["La", "4c", 0.1008, 0.25, 0.3923], ["O", "4c", 0.0173, 0.25, 0.2111], ["O", "4c", 0.0615, 0.25, 0.5855], ["O", "4c", 0.2722, 0.25, 0.805], ["O", "4c", 0.3513, 0.25, 0.5084]], "relaxed_in": "r²SCAN", "starting_structure": "a calculated one from the Alexandria database"}, "values": {"filled_shells": {"La 5d": {"electrons_per_atom": 1.2, "centre_eV": -1.76, "lower_mark_eV": -2.5, "upper_mark_eV": -0.8}, "La 4f": {"electrons_per_atom": 0.2, "centre_eV": -0.9, "lower_mark_eV": -1.9, "upper_mark_eV": -0.2}, "O 2p": {"electrons_per_atom": 4.9, "centre_eV": -1.21, "lower_mark_eV": -2.2, "upper_mark_eV": -0.3}}, "shares_within_0.3_eV_of_the_valence_band_top_percent": {"O 2p": 88, "La 4f": 3, "La 5d": 2, "Sr 4d": 1, "the rest": 6}, "shares_within_0.3_eV_of_the_conduction_band_bottom_percent": {"La 5d": 48, "Sr 4d": 27, "La 4f": 11, "O 2p": 9, "the rest": 4}, "shares_of_the_highest_filled_state_percent": {"O 2p": 89, "La 4f": 4, "La 5d": 1, "the rest": 6}, "shares_of_the_lowest_empty_state_percent": {"La 5d": 47, "Sr 4d": 32, "O 2p": 10, "La 4f": 7, "the rest": 4}}, "ground_state": {"method": "r²SCAN", "program": "our DFT code", "energy_above_hull_meV_per_atom": 43, "magnetic_order": "none"}, "notes_on_the_results": {"notes": ["The remaining notes are on the crystal's structure and ground state.", "Learned potentials relaxed some other structures of this formula and put them higher, and DFT didn't calculate them, so one may still be lower."]}, "run_times": {"this_property": ["Our DFT code, r²SCAN single point with density of states, 2 runs (28 atoms, 63 k-points, 450-point k-mesh for the density of states): 67 to 79 s each on 16 vCPUs (AMD EPYC).", "Of these, the runs added for the analysis of the shells (methods run: r²SCAN) used 18 vCPU-minutes.", "Of these, the runs added for the analysis of the band edges (methods run: r²SCAN) used 21 vCPU-minutes.", "A calculation may also rest on runs that weren't added for it."]}}